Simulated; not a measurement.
{"formula": "Rb2FeF4", "space_group": "I4/mmm", "property": "band gap", "method": {"name": "HSE06, without phonons or spin–orbit coupling", "program": "dft", "known_error": "In our tests on 44 magnetic insulators of 3d metals, HSE06 missed the measured gap, mostly an edge of absorption, by 0.7 eV on average, and was usually too wide."}, "notes": ["Whether the gap is direct is judged in the zone of the magnetic cell, which is twice as large as the crystal's primitive cell and folds its bands.", "Excitations within a partly filled d shell can absorb light far below this gap.", "The remaining notes are on the crystal's structure and ground state.", "r²SCAN+U can choose the wrong magnetic order, or give one to a crystal that really has none."], "values": {"band_gap_eV": 3.59, "gap_type": "indirect, but nearly direct", "least_direct_gap_eV": 3.62, "sizes_of_the_largest_moments_within_atomic_spheres_μB": {"Fe": 3.45}}, "structure": {"cell": {"a": 4.243, "c": 13.52}, "sites": [["Rb", "4e", 0, 0, 0.3567], ["Fe", "2a", 0, 0, 0], ["F", "4c", 0, 0.5, 0], ["F", "4e", 0, 0, 0.1488]], "relaxed_in": "r²SCAN+U (U = 2.5 eV on Fe)", "starting_structure": "a calculated one from the Materials Project"}, "ground_state": {"method": "r²SCAN+U", "program": "dft", "energy_above_hull_meV_per_atom": 0, "band_gap_eV": 3.07, "magnetic_order": "antiferromagnetic"}, "run_times": {"this_property": ["HSE06 single point with band energies (14 atoms, 3×3×3 k-mesh, bands at 5 k-points, spin-polarised): 20 s on 16 vCPUs (Intel Xeon)."]}}